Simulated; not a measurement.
{"formula": "Sr2NbMoO6", "space_group": "Fm-3m", "property": "Bader charges", "method": {"name": "r²SCAN+U (U = 2.7 eV on Mo), with Bader's analysis of the density", "program": "our DFT code", "known_error": "In our tests on over 100 crystals, our DFT code's and VASP's mean charges of an element differed by 0.01 e in the median, and by about 0.3 e at most, in perchlorates, where our DFT code's match a calculation with all the electrons."}, "notes": ["A Bader charge is not an oxidation state: in a salt it's usually smaller, and in an alloy it also counts how the atoms share the space.", "Our own script averages the atoms' charges, and gives any maximum of the density on a bond between two like atoms of a non-metal or metalloid to those atoms.", "The remaining notes are on the crystal's structure and ground state.", "The gap in r²SCAN+U may be too narrow, but a U on Mo or W can also open a gap in a crystal that is really a metal.", "r²SCAN+U can choose the wrong magnetic order, or give one to a crystal that really has none."], "values": {"mean_charges_e": {"Sr": 1.65, "Nb": 2.81, "Mo": 2.03, "O": -1.36}, "mean_basin_volumes_Å3": {"Sr": 16.7, "Nb": 8.7, "Mo": 11.3, "O": 13.2}}, "structure": {"cell": {"a": 8.093}, "sites": [["Sr", "8c", 0.25, 0.25, 0.25], ["Nb", "4a", 0, 0, 0], ["Mo", "4b", 0.5, 0.5, 0.5], ["O", "24e", 0.2439, 0, 0]], "relaxed_in": "r²SCAN+U (U = 2.7 eV on Mo)", "starting_structure": "a calculated one from the Alexandria database"}, "ground_state": {"method": "r²SCAN+U", "program": "our DFT code", "energy_above_hull_meV_per_atom": 21, "magnetic_order": "antiferromagnetic"}, "notes_on_the_results": {"notes": ["The remaining notes are on the crystal's structure and ground state.", "The crystal lies 21 meV per atom above another structure of this formula, one from Alexandria in space group P2_1/c."]}, "run_times": {"this_property": ["Our DFT code, r²SCAN+U single point with Bader charges (20 atoms, 150 k-points, spin-polarised): 21 s on 16 vCPUs (Intel Xeon)."]}}